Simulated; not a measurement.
{"formula": "TlBr2", "space_group": "Pnna", "property": "effective masses", "method": {"name": "r²SCAN+rVV10 without spin–orbit coupling or phonons, as the bare bands' conductivity masses, averaged over each edge's carriers at 300 K", "program": "The DFT code and BoltzTraP2 26.3.1", "known_error": "In our tests against HSE06 with spin–orbit coupling, r²SCAN's mean masses were 8% off for the electrons of 12 semiconductors and 13% off for the holes of nine, which were mostly too light."}, "notes": ["A carrier's mass is the harmonic mean over directions.", "The distance to the next band is the least at one k-point, among the states within 0.1 eV of the edge.", "Spin–orbit coupling on its heavy atoms can change the masses markedly.", "The remaining notes are on the crystal's structure and ground state.", "The gap of a halide in r²SCAN+rVV10 is typically 25 to 35% too narrow, by our tests."], "structure": {"cell": {"a": 7.986, "b": 10.144, "c": 10.429}, "sites": [["Tl", "4c", 0.25, 0, 0.1779], ["Tl", "4d", 0.676, 0.25, 0.25], ["Br", "8e", -0.0055, 0.0503, 0.3248], ["Br", "8e", 0.1432, 0.6956, 0.4599]], "relaxed_in": "r²SCAN+rVV10", "starting_structure": "a measured one from the Crystallography Open Database"}, "values": {"electron_mass_mₑ": 0.64, "electron_masses_by_direction_mₑ": {"along b": 0.58, "along a": 0.61, "along c": 0.75}, "electron_density_of_states_mass_mₑ": 0.62, "effective_density_of_conduction_states_at_300_K_per_cm3": 1.2e+19, "conduction_bottom_at": "Γ", "distance_to_the_next_conduction_band_eV": 0.11, "hole_mass_mₑ": 2.9, "hole_masses_by_direction_mₑ": {"along c": 1.4, "along a": 4.9, "along b": 9.3}, "hole_density_of_states_mass_mₑ": 3.8, "effective_density_of_valence_states_at_300_K_per_cm3": 1.9e+20, "valence_top_at": "Γ", "distance_to_the_next_valence_band_eV": 0.0}, "ground_state": {"method": "r²SCAN+rVV10", "program": "dft", "energy_above_hull_meV_per_atom": 1, "magnetic_order": "none"}, "run_times": {"this_property": ["r²SCAN+rVV10 single point with band energies, 7 runs (24 atoms, 3×3×3 k-mesh): from 10 s (bands at 1 k-point) to 72 s (bands at 320 k-points) on 16 vCPUs (AMD EPYC), summing to 4.2 min.", "BoltzTraP2, band interpolation and Boltzmann transport (24 atoms, 9 bands, 381 irreducible k-points): 5 s on 4 vCPUs (Intel Xeon).", "Together these used 68 vCPU-minutes."]}}